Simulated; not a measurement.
{"formula": "Mg2Au3Ga2", "space_group": "C2/m", "property": "Mössbauer parameters", "of": {"nucleus": "197Au"}, "method": {"name": "r²SCAN", "program": "dft", "known_error": "Those of linear gold(I) were 11 to 38% too small, and those of square-planar gold(III) up to 1.9 mm/s off, most of all where the measured one is near zero."}, "notes": ["Spin–orbit coupling is left out, which can move the gradients at and beside Au. In our tests it moved some heavy elements' by next to nothing, and Bi's in Bi₂Se₃ by over half.", "The line was fitted to shifts from −1.47 to +2.45 mm/s, so one outside that range may be further off."], "values": {"sites": {"Au1": {"isomer_shift_mm_per_s": null, "quadrupole_splitting_mm_per_s": 1.88, "Vzz_1e21_V_per_m2": 16.7, "asymmetry": 0.63, "Vzz_axis": "at 71° to its shortest bond (to Ga)"}, "Au2": {"isomer_shift_mm_per_s": null, "quadrupole_splitting_mm_per_s": -1.22, "Vzz_1e21_V_per_m2": -11.0, "asymmetry": 0.53, "Vzz_axis": "along its bonds to Ga and Mg"}}}, "structure": {"cell": {"a": 8.081, "b": 4.323, "c": 8.355, "beta": 116.49}, "sites": [["Mg", "4i", 0.1026, 0, 0.383], ["Au", "2a", 0, 0, 0], ["Au", "4i", 0.2837, 0, 0.7461], ["Ga", "4i", 0.3616, 0, 0.1626]], "relaxed_in": "r²SCAN", "starting_structure": "a calculated one from the Alexandria database"}, "ground_state": {"method": "r²SCAN", "program": "dft", "energy_above_hull_meV_per_atom": 90, "magnetic_order": "none"}, "notes_on_the_results": {"notes": ["The parameters are for atoms at rest. Velocities are for the γ ray of 77.3 keV. The splitting has the sign of eQVzz, for the ground level's tabulated quadrupole moment Q of +547 mb (Stone, IAEA, INDC(NDS)-0833, 2021). A site's number counts its element's sites in the structure's order.", "At Au1 the isomer shift comes out as +2.49 mm/s.", "At Au2 the isomer shift comes out as +4.65 mm/s.", "By Löwdin's projections in the DFT code, Au1's d orbitals hold 9.67 electrons, and dxy + dx²−y² − (dxz + dyz)/2 − dz² is −0.04, with z along the axis of Vzz; Au2's d orbitals hold 9.70 electrons, and dxy + dx²−y² − (dxz + dyz)/2 − dz² is +0.04, with z along the axis of Vzz. These counts move charge from anions to cations, so they compare only between sites with like neighbours, and to about 0.03 electron. A positive imbalance makes Vzz more positive, but uneven p orbitals, which aren't counted, often outweigh it.", "The isomer shift is against a source in Pt, from the density at the nucleus by a straight line that is fitted to the measured shifts of 12 sites. It misses those by nearly a fifth of their range, so the shift isn't given as a value."]}, "run_times": {"this_property": ["r²SCAN single point with electric field gradients (7 atoms, 3,200 k-points): 29 s on 16 vCPUs (Intel Xeon).", "r²SCAN single point with electric field gradients on a coarser k-mesh as a check (7 atoms, 1,536 k-points): 41 s on 4 vCPUs (Intel Xeon).", "r²SCAN single point (7 atoms, 720 k-points): 12 s on 16 vCPUs (AMD EPYC).", "Together these used 14 vCPU-minutes."]}}